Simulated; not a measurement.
{"formula": "UPuO5", "space_group": "C2/c", "property": "orbital make-up of the electronic states", "method": {"name": "r²SCAN+U (U = 1 eV on uranium and 1 eV on Pu), with Löwdin's projections of the states", "program": "dft", "known_error": "We haven't tested it with a U on an f shell, and without a U another choice of orbitals often changes a share by 10 to 60% of itself, and typically moves a centre by 0.1 eV, or by 0.3 for an early metal's d and 0.7 for a metal's p."}, "notes": ["The DFT code projects the states on free atoms' orbitals, made orthogonal by Löwdin's method, and our own script averages over energy, so counts and shares are approximate.", "A shell's centre is the mean energy of the middle 80% of its filled states, over all its element's atoms, and its marks are the means around their 10% and 90% points. Its count includes its share of the bonds, so a formally empty shell has one too.", "What a shell has below the lowest energy that is counted, as in the 2s bands of N, O and F, is left out, so its count can be short.", "Energies are from the valence-band top, and states are counted down to −12 eV. A shell may have gaps between its marks, so its centre is a mean and needn't be a level. Weight in a distant band can pull a mark far out, and the centre too.", "The U lowers the filled states of the shell that it acts on and raises the empty ones, so these figures depend on its size.", "In reality the 5f states of U and Pu are much changed by spin–orbit coupling and by correlation, which are left out, so their figures are only a rough guide.", "The shares of the highest filled and the lowest empty state are means over any states that are degenerate with them. Those within 0.3 eV can differ, since a flatter band nearby can outweigh that state.", "The rest of the states lies in shells that aren't named, such as most elements' outer s, or in no orbital, as between the atoms. Most metals' empty p shells aren't projected on, so their neighbours' counts and shares take in part of that weight.", "The d shells of U and Pu are wide enough to take in part of the neighbours' states, so their weight in the filled states can be too high.", "The remaining notes are on the crystal's structure and ground state.", "In our tests on UO₂, CeO₂ and CeF₃, the gap in r²SCAN+U was about 1 to 3 eV too narrow (against the measured gaps in Chen and Kaltsoyannis, J. Phys. Chem. C 126, 11426, 2022; Lukens et al., Chemical Science, 2023; and Itoh et al., Journal of Luminescence, 2009).", "With spin–orbit coupling a gap in r²SCAN+U is usually too narrow, so it needn't be nearer the real one than the gap without.", "r²SCAN+U can choose the wrong magnetic order, or give one to a crystal that really has none."], "caution": "The crystal's structure or ground state is in some doubt; see the notes after the results.", "structure": {"cell": {"a": 9.298, "b": 6.839, "c": 7.824, "beta": 115.3}, "sites": [["U", "4e", 0, 0.4646, 0.25], ["Pu", "4a", 0, 0, 0], ["O", "4e", 0, 0.1275, 0.25], ["O", "8f", 0.0059, 0.3134, 0.9545], ["O", "8f", 0.223, 0.4626, 0.3609]], "relaxed_in": "r²SCAN+U (U = 1 eV on uranium and 1 eV on Pu)", "starting_structure": "a calculated one from the Alexandria database"}, "values": {"filled_shells": {"U 6d": {"electrons_per_atom": 1.6, "centre_eV": -3.93, "lower_mark_eV": -4.8, "upper_mark_eV": -2.6}, "U 5f": {"electrons_per_atom": 2.4, "centre_eV": -2.72, "lower_mark_eV": -3.8, "upper_mark_eV": -1.3}, "Pu 6d": {"electrons_per_atom": 1.3, "centre_eV": -3.62, "lower_mark_eV": -5.0, "upper_mark_eV": -1.8}, "Pu 5f": {"electrons_per_atom": 4.8, "centre_eV": -1.38, "lower_mark_eV": -3.3, "upper_mark_eV": -0.2}, "O 2p": {"electrons_per_atom": 4.5, "centre_eV": -2.94, "lower_mark_eV": -4.6, "upper_mark_eV": -1.3}}, "shares_within_0.3_eV_of_the_valence_band_top_percent": {"Pu 5f": 60, "O 2p": 32, "U 5f": 4, "U 6d": 1, "the rest": 3}, "shares_within_0.3_eV_of_the_conduction_band_bottom_percent": {"U 5f": 73, "Pu 5f": 23, "O 2p": 3, "the rest": 1}, "shares_of_the_highest_filled_state_percent": {"Pu 5f": 56, "O 2p": 36, "U 5f": 3, "U 6d": 1, "the rest": 3}, "shares_of_the_lowest_empty_state_percent": {"U 5f": 56, "Pu 5f": 40, "O 2p": 1, "U 6d": 1, "Pu 6d": 1, "the rest": 2}}, "ground_state": {"method": "r²SCAN+U", "program": "dft", "energy_above_hull_meV_per_atom": 78, "magnetic_order": "antiferromagnetic"}, "notes_on_the_results": {"notes": ["The remaining notes are on the crystal's structure and ground state.", "The ground state's moments on plutonium are the spins alone, without the orbital moments that spin–orbit coupling brings. The real moments on plutonium, and their order, may be quite different, or they may vanish.", "The electrons with a U may settle in several states, and this is the lowest that a search found in this cell."]}, "run_times": {"this_property": ["r²SCAN+U single point with density of states (28 atoms, 48 k-points, 448-point k-mesh for the density of states, spin-polarised): 95 s on 16 vCPUs (AMD EPYC)."]}}